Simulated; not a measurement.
{"formula": "CrGeSbO6", "space_group": "P4_2nm", "property": "band gap and magnetic moments under pressure", "method": {"name": "r²SCAN+U (U = 1 eV on Cr), from cells of slightly less and more volume with the shape and atoms relaxed, at 0 K", "program": "dft", "known_error": "In our tests of r²SCAN on nine mostly stiff crystals without moments, the gap's dE/d ln V was on average 1.0 eV from the measured one and its dE/dP 7 meV per GPa, though a soft crystal's error per GPa can be many times that, and those tests say nothing of a magnet's slopes."}, "notes": ["The slopes leave out spin–orbit coupling, which can change them.", "The remaining notes are on the crystal's structure and ground state.", "In our tests on oxides, the gap in r²SCAN with a U missed measured ones by 0.5 eV on average, and was about as often too wide as too narrow.", "r²SCAN+U can choose the wrong magnetic order, or give one to a crystal that really has none."], "values": {"gap_slope_with_pressure_meV_per_GPa": 30.6, "gap_slope_with_log_volume_eV": -7.04, "least_direct_gap_slope_with_log_volume_eV": -7.44, "log_moment_slope_with_log_volume": 0.15, "hydrostatic_bulk_modulus_GPa": 230}, "structure": {"cell": {"a": 4.536, "c": 8.993}, "sites": [["Cr", "2a", 0, 0, 0], ["Ge", "2a", 0, 0, 0.3327], ["Sb", "2a", 0, 0, 0.6668], ["O", "4c", 0.19, 0.19, 0.1725], ["O", "4c", 0.1914, 0.1914, 0.494], ["O", "4c", 0.2018, 0.2018, 0.8328]], "relaxed_in": "r²SCAN+U (U = 1 eV on Cr)", "starting_structure": "a calculated one from the Materials Project"}, "ground_state": {"method": "r²SCAN+U", "program": "dft", "energy_above_hull_meV_per_atom": 0, "band_gap_eV": 2.46, "band_gap_with_spin_orbit_eV": 2.46, "magnetic_order": "antiferromagnetic"}, "notes_on_the_results": {"notes": ["With 2% less and more volume (steps of 0.02 in ln V), and the shape and atoms relaxed, in the same magnetic order, the pressure changes by +4.83 and −4.36 GPa, which is a bulk modulus of 230 GPa. Each 1% of volume changes a by 0.39% and c by 0.21%.", "The r²SCAN+U gap changes by +143 meV when squeezed and by −138 meV when stretched, so dE/d ln V is −7.04 eV and dE/dP is 30.6 meV per GPa.", "The least direct gap changes by +151 meV when squeezed and by −147 meV when stretched, so its dE/d ln V is −7.44 eV and its dE/dP is 32.4 meV per GPa.", "The integral of the spin density's size, which is 0.35 μB per atom, changes by −0.28% when squeezed and by +0.30% when stretched, so d ln m/d ln V is 0.15."]}, "run_times": {"this_property": ["r²SCAN+U relaxation in a fixed cell, 7 runs (36 atoms, 108 k-points, spin-polarised): from 62 s (2 steps) to 2.2 min (4 steps) on 16 vCPUs (AMD EPYC), summing to 13 min.", "r²SCAN+U single point with band energies, 3 runs (36 atoms, 108 k-points, bands at 47 k-points, spin-polarised): 81 s to 1.9 min each on 16 vCPUs (AMD EPYC), summing to 4.7 min.", "Together these used 4.6 vCPU-hours."]}}